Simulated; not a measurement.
{"formula": "Hf5TaC6", "space_group": "C2/m", "property": "dilute substitutional solute", "of": {"solute": "Pd"}, "method": {"name": "r²SCAN supercell, relaxed in a fixed cell and corrected for its strain", "program": "dft", "known_error": "In pure non-magnetic metals, plain r²SCAN missed 22 measured heats of solution by 0.13 eV on average and up to 0.5, 32 changes of volume by 0.6 Å³ and up to 3.8, with transition metals' the worst, and 18 bindings with a vacancy by 0.07 eV and up to 0.2, and all three heats at saturation were 0.3 to 0.7 eV too high; no compound was checked."}, "notes": ["One atom of Pd took the place of one of C or Ta or Hf in a supercell of 72 atoms that repeats every 9.8 Å, and the atoms were relaxed in the fixed cell. Each of six unlike sites was calculated.", "An element's sites are numbered in the order in which the structure lists them.", "The values leave out spin–orbit coupling."], "structure": {"cell": {"a": 5.642, "b": 9.77, "c": 5.64, "beta": 109.48}, "sites": [["Hf", "2a", 0, 0, 0], ["Hf", "4g", 0, 0.333, 0], ["Hf", "4h", 0, 0.1665, 0.5], ["Ta", "2d", 0, 0.5, 0.5], ["C", "4i", 0.2545, 0, 0.7464], ["C", "8j", 0.2459, 0.3361, 0.7461]], "relaxed_in": "r²SCAN", "starting_structure": "a calculated one from the Alexandria database"}, "values": {"replaces": "C", "site": ["C", "4i", 0.2545, 0, 0.7464], "heat_of_solution_from_its_element_eV": 2.72, "chemical_potential_of_the_replaced_atom_for_that_heat_from_its_element_eV": -1.38, "heat_of_solution_at_saturation_eV": 3.63, "change_of_volume_Å3_per_solute_atom": 14.0}, "ground_state": {"method": "r²SCAN", "program": "dft", "energy_above_hull_meV_per_atom": 0, "magnetic_order": "none"}, "notes_on_the_results": {"notes": ["Its heat of solution on C1 is 2.72 eV, counted from fcc Pd (space group Fm-3m, ferromagnetic in r²SCAN, unlike the real metal; the moments lower that metal by about 10 meV per Pd atom). That is for the growth of the host that favours the solute most, with a chemical potential, counted from the element at 0 K, of −1.38 eV for C, in equilibrium with solid HfC from the Materials Project and solid Ta₂C from the Materials Project. The heat would be 2.72 eV on C2, 3.47 eV on Ta, 3.64 eV on Hf3, 3.76 eV on Hf2 and 3.77 eV on Hf1, in the growth that favours each. So those differences needn't be site preferences. The Pd prefers the site of C1 to that of Ta by 2.13 eV where the host is grown poorest in C, the site of Ta to that of Hf3 by 0.21 eV where it is poorest in Ta, and the site of Hf3 to that of Ta by 0.05 eV where it is poorest in Hf. At saturation the heat on C1 is 3.63 eV, with chemical potentials, counted from the elements at 0 K, of −0.91 eV for Pd and −1.38 eV for C, in equilibrium with solid HfC from the Materials Project, solid HfPd₃ from the Materials Project and solid Ta₂C from the Materials Project. The higher the heat at saturation, the less dissolves.", "With the Pd on C1, relaxing moves the nearest atoms: 1 Ta by 0.27 Å outwards; 5 Hf by 0.20 Å outwards on average. The Pd ends 0.05 Å off the site, and as nearest neighbours has 5 Hf at 2.50 to 2.57 Å and 1 Ta at 2.50 Å. By the cell's stress and the host's bulk modulus, each atom of Pd would swell the crystal by 14.0 Å³, or 115% of a mean atom's volume. For the fixed cell's strain, 0.12 eV has been taken off its energy there. For a large misfit, larger cells changed the heats by up to 0.2 eV in our three tests, and may change them by more. The Pd has next to no moment.", "On C2 the Pd would change the volume by +14.2 Å³, and has 1 Ta at 2.49 Å and 5 Hf at 2.50 to 2.56 Å. On Ta it would change the volume by +0.4 Å³, and has 6 C at 2.32 Å. On Hf3 it would change the volume by −2.8 Å³, and has 6 C at 2.30 Å. On Hf2 it would change the volume by −2.5 Å³, and has 6 C at 2.30 to 2.36 Å.", "No site between the atoms was calculated. Each cell was relaxed again after the Pd had been pushed 0.3 Å off its place, so that no symmetry could hold it. That gained no more than 0.02 eV. A lower form may still have been missed. Zero-point motion and the entropy of vibrations are left out."]}, "run_times": {"this_property": ["Choice of a supercell: 3 s on 16 vCPUs (AMD EPYC).", "r²SCAN single point (12 atoms, 1,080 k-points): 3.1 min on 4 vCPUs (AMD EPYC 7R43).", "r²SCAN single point, 2 runs (12 atoms, 1,080 k-points): 47 to 68 s each on 4 vCPUs (Intel Xeon 6975P-C).", "r²SCAN single point, 12 runs (72 atoms): from 50 s (3×3×3 k-mesh, spin-polarised) to 11 min (180 k-points) on 16 vCPUs, summing to 40 min.", "r²SCAN relaxation in a fixed cell, 18 runs (72 atoms, 3×3×3 k-mesh): from 32 s (4 steps) to 4.5 min (5 steps) on 16 vCPUs, summing to 29 min.", "Together these used 19 vCPU-hours.", "Its runs, timed or not, include those on the perfect crystal, but not any shared ones behind its elements' energies and its competing phases."]}}